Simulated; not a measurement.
{"formula": "Ti6GaC", "space_group": "R-3", "property": "relaxed structure and formation energy", "method": {"name": "r²SCAN", "program": "dft", "known_error": "On alloys and other crystals with few anions or none in our tests, it missed measured formation enthalpies by 0.05 eV per atom and volumes by 1.5% on average. Its competing phases and elements may have used one too. Put on one zero, their energies agreed within 0.13 meV per atom in nine of ten, but about one magnetic run in fifty ended in another state."}, "notes": ["The hull is built from a list of measured and predicted phases of these elements, in the same method. Most of those were relaxed by a learned potential and then loosely by DFT, which in a few left the potential's cell as it was.", "In our tests the cohesive energies of 22 transition metals missed by 0.4 eV per atom on average, and a compound carries its elements' errors in proportion.", "The states at the Fermi level are averaged over about 0.1 eV.", "The formation energy is relative to ω-Ti (lower in r²SCAN than its usual form), α-Ga and graphite.", "Our list of phases has no other structure of this formula, so none was compared."], "caution": "Some of these results are doubtful; see the notes after them.", "structure": {"cell": {"a": 7.806, "c": 7.064}, "sites": [["Ti", "18f", 0.0755, 0.2484, 0.6644], ["Ga", "3a", 0, 0, 0], ["C", "3b", 0, 0, 0.5]], "relaxed_in": "r²SCAN", "before_relaxation": {"source": "a calculated one from the Alexandria database", "space_group": "R-3", "cell": {"a": 7.811, "c": 7.113}, "sites": [["Ti", "18f", 0.0715, 0.2469, 0.6656], ["Ga", "3a", 0, 0, 0], ["C", "3b", 0, 0, 0.5]]}}, "values": {"formation_energy_eV_per_atom": -0.38, "energy_above_hull_meV_per_atom": 94, "cohesive_energy_eV_per_atom": 5.2, "band_gap_eV": 0.0, "states_at_fermi_level_per_eV_per_atom": 0.65, "unenhanced_sommerfeld_coefficient_mJ_per_K2_per_mol_of_atoms": 1.53, "density_g_per_cm3": 4.93, "volume_Å3_per_atom": 15.53, "magnetic_order": "ferromagnetic", "kind_of_order_is_decided_in_this_method": false, "net_moment_μB_per_formula_unit": 1.06, "dimensions_of_bonding": 3, "is_polar": false, "nearest_neighbours_Å": {"Ti–C": 2.08, "Ti–Ga": 2.85}, "neighbours": {"Ti": "1 C at 2.08 Å, 10 Ti at 2.76 to 3.33 Å and 2 Ga at 2.85 and 2.93 Å", "Ga": "12 Ti (6 at 2.85 and 6 at 2.93 Å) [cuboctahedron]", "C": "6 Ti at 2.08 Å [CTi₆ octahedron]"}, "lowest_mixture_of_other_formulas": [{"formula": "Ti3GaC", "space_group": "Cmcm", "share_of_atoms": 0.625, "formation_energy_eV_per_atom": -0.757, "structure_is_from": "OQMD"}, {"formula": "Ti", "share_of_atoms": 0.375}], "energy_above_that_mixture_meV_per_atom": 94}, "notes_on_the_results": {"notes": ["DFT reaches this structure both by itself and after a learned potential has taken the relaxation's first steps. No distortion of lower symmetry was looked for, except any that an order of spins or orbitals brings, so the crystal may be unstable against one.", "The magnetic order is undecided, since the lowest states are too close to rank with confidence. DFT often gives a metal weak moments that the real one lacks, so this one's may not be real."]}, "run_times": {"relaxation_and_ground_state": ["The learned potential PET-MAD, first guess at the structure, which DFT may not use (8 atoms): 18 s on 4 vCPUs (Intel Xeon).", "r²SCAN single point, 8 runs (8 atoms): from 8 s (275 k-points, light settings) to 61 s (275 k-points, spin-polarised, light settings) on 4 vCPUs (AMD EPYC), summing to 2.5 min.", "r²SCAN single point, 5 runs (spin-polarised): from 11 s (16 atoms, 162 k-points, light settings) to 47 s (8 atoms, 275 k-points, light settings) on 16 vCPUs (AMD EPYC), summing to 1.8 min.", "r²SCAN relaxation, 3 runs (8 atoms): from 9 s (128 k-points, spin-polarised, 4 steps) to 18 s (325 k-points, spin-polarised, 6 steps) on 16 vCPUs (AMD EPYC), summing to 37 s.", "r²SCAN single point with band energies (8 atoms, 800 k-points, bands at 342 k-points, spin-polarised): 26 s on 16 vCPUs (AMD EPYC).", "Together these used 56 vCPU-minutes."]}}